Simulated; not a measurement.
{"formula": "BaCaSn", "space_group": "Pnma", "property": "phonon spectrum", "method": {"name": "harmonic phonons by finite displacements in r²SCAN", "program": "The DFT code for the forces and phonopy 4.13 for the interpolation, with our own scripts for the force constants and sums", "known_error": "In our tests of r²SCAN on insulators without moments, the highest optical frequency at Γ, without any longitudinal shift, was typically 1.3% from the measured one (91 crystals) and the entropy at 298 K 1.2% (62), with nine in ten within about 6 and 4%, but one soft polar mode was 30% too low."}, "notes": ["The force constants are from frozen waves at 8 distinct wavevectors, on a superlattice that is at least 10 Å across.", "The LO–TO splitting is from Born charges and ε∞ found by perturbation theory with r²SCAN.", "The optical frequencies at Γ are without the shift of the longitudinal modes.", "The sums over the modes are given whether or not the crystal survives to each temperature, and leave out anharmonicity and thermal expansion.", "An instability between the calculated wavevectors could be missed, as could a weak one to a uniform strain.", "The Debye temperature is that of a Debye spectrum with the same mean frequency, and can lie far from the usual one, which rests on the sound waves.", "The dispersion's lines are in the reciprocal axes of the conventional cell, and run from Γ up to the wave that doubles the primitive cell. A point with * is interpolated, which is least sure for the lowest branches, and can make a real mode imaginary. At ζ = 0 the longitudinal modes have their shift for that direction.", "Wavevectors q are in the reciprocal axes of the conventional cell.", "The values leave out spin–orbit coupling."], "values": {"has_imaginary_modes": false, "highest_frequency_cm-1": 178, "optical_frequencies_at_gamma_cm-1": [53, 53, 57, 61, 63, 65, 65, 66, 68, 75, 75, 78, 79, 79, 79, 80, 86, 94, 94, 101, 107, 140, 147, 147, 153, 158, 159, 161, 166, 168, 169, 170, 172], "highest_longitudinal_frequency_at_gamma_cm-1": 178, "frequencies_at_zone_boundary_cm-1": {"q = (1/2, 0, 0)": [32, 32, 40, 40, 57, 57, 61, 61, 64, 64, 65, 65, 70, 70, 74, 74, 79, 79, 86, 86, 99, 99, 103, 103, 148, 148, 153, 153, 159, 159, 163, 163, 169, 169, 175, 175], "q = (0, 0, 1/2)": [34, 34, 38, 38, 51, 51, 61, 61, 65, 65, 69, 69, 74, 74, 78, 78, 81, 81, 85, 85, 97, 97, 103, 103, 143, 143, 150, 150, 158, 158, 167, 167, 169, 169, 176, 176], "q = (1/2, 0, 1/2)": [43, 43, 48, 48, 50, 50, 51, 51, 68, 68, 69, 69, 75, 75, 79, 79, 82, 82, 83, 83, 88, 88, 101, 101, 143, 143, 151, 151, 159, 159, 168, 168, 171, 171, 174, 174], "q = (0, 1/2, 1/2)": [50, 50, 52, 52, 55, 55, 60, 60, 61, 61, 77, 77, 79, 79, 80, 80, 85, 85, 88, 88, 93, 93, 105, 105, 140, 140, 141, 141, 158, 158, 161, 161, 174, 174, 177, 177], "q = (1/2, 1/2, 0)": [51, 51, 51, 51, 58, 58, 58, 58, 65, 65, 65, 65, 80, 80, 80, 80, 88, 88, 88, 88, 98, 98, 98, 98, 140, 140, 140, 140, 160, 160, 160, 160, 176, 176, 176, 176], "q = (0, 1/2, 0)": [52, 52, 53, 53, 55, 55, 63, 63, 66, 66, 68, 68, 76, 76, 77, 77, 86, 86, 94, 94, 96, 96, 101, 101, 139, 139, 142, 142, 160, 160, 161, 161, 173, 173, 174, 174], "q = (1/2, 1/2, 1/2)": [53, 53, 53, 53, 58, 58, 58, 58, 65, 65, 65, 65, 73, 73, 73, 73, 87, 87, 87, 87, 102, 102, 102, 102, 140, 140, 140, 140, 160, 160, 160, 160, 178, 178, 178, 178]}, "dispersion_cm-1": {"(ζ, 0, 0)": {"ζ = 0": [0, 0, 0, 52, 54, 57, 61, 63, 65, 65, 66, 68, 75, 75, 78, 79, 79, 80, 86, 92, 94, 94, 105, 107, 147, 147, 152, 153, 158, 159, 161, 166, 168, 169, 172, 173], "ζ = 1/4*": [18, 22, 32, 46, 53, 56, 61, 63, 63, 64, 65, 68, 73, 76, 77, 78, 79, 81, 83, 89, 96, 97, 104, 105, 146, 151, 151, 153, 159, 159, 162, 165, 167, 171, 173, 174], "ζ = 1/2": [32, 32, 40, 40, 57, 57, 61, 61, 64, 64, 65, 65, 70, 70, 74, 74, 79, 79, 86, 86, 99, 99, 103, 103, 148, 148, 153, 153, 159, 159, 163, 163, 169, 169, 175, 175]}, "(0, ζ, 0)": {"ζ = 0": [0, 0, 0, 52, 53, 57, 61, 63, 65, 65, 66, 68, 75, 78, 79, 79, 79, 80, 86, 94, 94, 95, 101, 107, 140, 147, 147, 153, 158, 161, 166, 168, 169, 170, 172, 173], "ζ = 1/4*": [35, 37, 49, 53, 53, 57, 59, 60, 60, 64, 70, 72, 77, 77, 81, 81, 82, 84, 88, 91, 94, 94, 100, 103, 141, 141, 145, 146, 161, 162, 164, 164, 169, 173, 173, 174], "ζ = 1/2": [52, 52, 53, 53, 55, 55, 63, 63, 66, 66, 68, 68, 76, 76, 77, 77, 86, 86, 94, 94, 96, 96, 101, 101, 139, 139, 142, 142, 160, 160, 161, 161, 173, 173, 174, 174]}, "(0, 0, ζ)": {"ζ = 0": [0, 0, 0, 52, 53, 57, 61, 63, 65, 66, 66, 68, 75, 75, 78, 79, 79, 80, 86, 87, 94, 101, 103, 107, 140, 147, 153, 153, 158, 159, 161, 166, 169, 170, 172, 178], "ζ = 1/4*": [17, 21, 27, 50, 52, 55, 60, 61, 64, 67, 68, 72, 73, 74, 77, 78, 79, 80, 84, 92, 92, 99, 103, 105, 141, 148, 148, 152, 158, 159, 164, 167, 168, 171, 173, 178], "ζ = 1/2": [34, 34, 38, 38, 51, 51, 61, 61, 65, 65, 69, 69, 74, 74, 78, 78, 81, 81, 85, 85, 97, 97, 103, 103, 143, 143, 150, 150, 158, 158, 167, 167, 169, 169, 176, 176]}}, "density_of_states": {"bin_width_cm-1": 10, "percent_of_modes": [0, 0, 1, 2, 5, 12, 12, 12, 11, 8, 4, 0, 0, 1, 9, 5, 8, 10]}, "mean_frequency_cm-1": 101, "mean_frequency_by_element_cm-1": {"Ba": 67, "Ca": 149, "Sn": 87}, "debye_temperature_of_the_mean_frequency_K": 194, "widest_gap_cm-1": 32, "branch_groups": [{"branches": 24, "range_cm-1": [0, 107], "kinetic_energy_percent": {"Ba": 48, "Sn": 46}}, {"branches": 12, "range_cm-1": [139, 178], "kinetic_energy_percent": {"Ca": 88}}], "zero_point_energy_meV_per_atom": 18.8, "vibrational_free_energy_meV_per_atom": {"50 K": 17, "100 K": 10, "200 K": -21, "298 K": -63, "600 K": -236, "1000 K": -526}, "vibrational_entropy_J_per_K_mol_atoms": {"50 K": 8.6, "100 K": 20.6, "200 K": 36.2, "298 K": 45.8, "600 K": 63.0, "1000 K": 75.7}, "isochoric_heat_capacity_J_per_K_mol_atoms": {"50 K": 13.6, "100 K": 20.6, "200 K": 23.7, "298 K": 24.4, "600 K": 24.8, "1000 K": 24.9}, "isochoric_specific_heat_at_298_K_J_per_g_K": 0.247, "mean_on_site_force_constant_N_per_m": {"Ba": 41, "Ca": 55, "Sn": 58}, "rms_displacement_along_one_axis_at_298_K_Å": {"Ba": 0.127, "Ca": 0.118, "Sn": 0.11}, "rms_displacement_along_one_axis_at_0_K_Å": {"Ba": 0.045, "Ca": 0.056, "Sn": 0.043}, "rms_displacement_by_axis_at_298_K_Å": {"Ba": {"a": 0.124, "b": 0.128, "c": 0.128}, "Ca": {"a": 0.122, "b": 0.114, "c": 0.118}, "Sn": {"a": 0.112, "b": 0.106, "c": 0.113}}}, "structure": {"cell": {"a": 8.898, "b": 5.318, "c": 9.674}, "sites": [["Ba", "4c", 0.0207, 0.25, 0.1818], ["Ca", "4c", 0.1441, 0.25, 0.5728], ["Sn", "4c", 0.2768, 0.25, 0.8929]], "relaxed_in": "r²SCAN", "starting_structure": "a calculated one from the Materials Project"}, "ground_state": {"method": "r²SCAN", "program": "dft", "energy_above_hull_meV_per_atom": 0, "magnetic_order": "none"}, "notes_on_the_results": {"notes": ["The zone's boundary is listed only where a wave doubles the cell. The softest mode there has 51% of its kinetic energy on Ba, 38% on Sn and 11% on Ca, and moves the atoms mostly along c.", "The remaining notes are on the crystal's structure and ground state.", "At its size, the gap in r²SCAN is typically 20 to 40% too narrow, by our tests, and can be under half the real one."]}, "run_times": {"this_property": ["r²SCAN single point (12 atoms, 128 k-points): 35 s on 4 vCPUs (AMD EPYC).", "r²SCAN single point, 50 runs: from 22 s (12 atoms, 128 k-points) to 75 s (24 atoms, 64 k-points) on 16 vCPUs (AMD EPYC), summing to 43 min.", "r²SCAN DFPT permittivity and Born charges with their ground state (12 atoms, 90 k-points, 360-point k-mesh for the density and further k-points of its own for the field's response): 7.4 min on 16 vCPUs (AMD EPYC).", "phonopy, phonon spectrum and thermal properties from given force constants (12 atoms): 3 s on 4 vCPUs (Intel Xeon).", "phonopy, phonon density of states from given force constants (12 atoms): 2 s on 4 vCPUs (Intel Xeon).", "phonopy, phonon dispersion from given force constants (12 atoms): 2 s on 4 vCPUs (Intel Xeon).", "Together these used 14 vCPU-hours."]}}